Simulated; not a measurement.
{"formula": "Pd3AuZn4", "space_group": "P4/mmm", "property": "orbital make-up of the electronic states", "method": {"name": "r²SCAN, with Löwdin's projections of the states", "program": "our DFT code", "known_error": "In our tests on 61 crystals, our DFT code and VASP agreed within 0.05 eV on a centre and 1 point on a share nine times in ten, but another choice of orbitals often changes a share by 10 to 60% of itself, and typically moves a centre by 0.1 eV, or by 0.3 for an early metal's d and 0.7 for a metal's p."}, "notes": ["Our DFT code projects the states on free atoms' orbitals, made orthogonal by Löwdin's method, and our own script averages over energy, so counts and shares are approximate.", "A shell's centre is the mean energy of the middle 80% of its filled states, over all its element's atoms, and its marks are the means around their 10% and 90% points. Its count includes its share of the bonds, so a formally empty shell has one too.", "In our tests against measurement (in arXiv:1505.05245 and arXiv:2007.11150), r²SCAN put the d states of Zn and Cd 1.6 to 3.2 eV too high.", "Energies are from the Fermi level, and states are counted down to −12 eV, or −17 for Zn 3d. A shell may have gaps between its marks, so its centre is a mean and needn't be a level. Weight in a distant band can pull a mark far out, and the centre too.", "Densities of states are of both spins, and are converged to about 5%, except beside narrow peaks and in dips. Those at the Fermi level are averaged over about 0.1 eV, so beside a steep edge they take in its tail.", "These states are calculated without spin–orbit coupling, which would split Au 5d."], "caution": "Some of these results are doubtful; see the notes after them.", "values": {"filled_shells": {"Pd 4d": {"electrons_per_atom": 9.6, "centre_eV": -3.39, "lower_mark_eV": -5.6, "upper_mark_eV": -2.1}, "Au 5d": {"electrons_per_atom": 9.8, "centre_eV": -5.15, "lower_mark_eV": -7.3, "upper_mark_eV": -3.6}, "Zn 3d": {"electrons_per_atom": 10.0, "centre_eV": -7.63, "lower_mark_eV": -8.0, "upper_mark_eV": -6.7}}, "states_at_the_fermi_level_per_eV_per_atom": 0.26, "mean_states_per_eV_per_atom_in_ranges_from_the_fermi_level": {"−1.5 to 0 eV": 0.25, "−0.3 to 0 eV": 0.24, "0 to 0.3 eV": 0.3, "0 to 1.5 eV": 0.28}, "shares_at_the_fermi_level_percent": {"Pd 4d": 23, "Au 5d": 4, "Zn 3d": 1, "the rest": 72}, "states_at_the_fermi_level_per_eV_per_atom_of_its_element": {"Pd 4d": 0.16, "Au 5d": 0.078, "Zn 3d": 0.006}}, "structure": {"cell": {"a": 2.92, "c": 13.477}, "sites": [["Pd", "1a", 0, 0, 0], ["Pd", "2g", 0, 0, 0.2428], ["Au", "1b", 0, 0, 0.5], ["Zn", "2h", 0.5, 0.5, 0.1216], ["Zn", "2h", 0.5, 0.5, 0.3642]], "relaxed_in": "r²SCAN", "starting_structure": "a calculated one from the Alexandria database"}, "ground_state": {"method": "r²SCAN", "program": "our DFT code", "energy_above_hull_meV_per_atom": 8, "magnetic_order": "none"}, "notes_on_the_results": {"notes": ["Within 1.5 eV of the Fermi level the density of states, per eV and atom and averaged over about 0.1 eV, is highest (0.34) at +0.30 eV. Within 1.5 eV of the Fermi level it is lowest (0.23) at −0.95 eV.", "The rest of the states lies in shells that aren't named, such as most elements' outer s, or in no orbital, as between the atoms. At the Fermi level it is so large that the named shells are a poor description. Most metals' empty p shells aren't projected on, so their neighbours' counts and shares take in part of that weight."]}, "run_times": {"this_property": ["Our DFT code, r²SCAN single point with density of states (8 atoms, 432 k-points, 2,420-point k-mesh for the density of states): 39 s on 4 vCPUs (AMD EPYC)."]}}